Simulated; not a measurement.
{"formula": "Ca2RhCuGa", "space_group": "Imm2", "property": "surface energy and work function", "of": {"face": "(0 1 1)", "terminations": ["Ga, with Rh at 1.14 Å beneath it as cut", "Cu, with Ca at 0.25 Å beneath it as cut"]}, "method": {"name": "r²SCAN on a slab", "program": "dft", "known_error": "In our r²SCAN tests, work functions were 0.2 eV too low on average and up to 0.7 (37 faces of 16 crystals), and five elements' mean surface energies within 21% of measurement; compounds' are untested."}, "notes": ["The surface stress is rough: in our test on one face of a metal, it went from 0.8 to 1.9 N/m with the mesh and the thickness.", "The cut breaks 18.2 Ca–Ga (3.28 to 3.46 Å), 9.1 Ca–Ca (3.57 Å), 9.1 Cu–Ga (2.53 Å), 4.5 Ca–Cu (3.08 Å), 4.5 Ca–Rh (3.08 Å) and 4.5 Rh–Cu (2.75 Å) bonds per nm², for the two new faces together.", "The slab's two sides differ, so its energy and stress are their means, and any pair of numbers is in the order of the terminations.", "The slab is bare and stoichiometric. A learned potential (PET-OMat) chose its cut and starting positions, from which r²SCAN relaxed it, with its middle held. A reconstruction may have been missed, and no other thickness was tried."], "values": {"mean_surface_energy_J_per_m2": 0.96, "work_function_eV": [3.89, 3.07], "mean_tensile_surface_stress_averaged_over_directions_N_per_m": 0.5, "outer_atoms_move_out_from_slab_middle_A": [{"Ga": -0.22}, {"Cu": -0.26}]}, "structure": {"cell": {"a": 4.177, "b": 9.024, "c": 5.445}, "sites": [["Ca", "4d", 0, 0.305, 0], ["Rh", "2a", 0, 0, 0.253], ["Cu", "2a", 0, 0, 0.7477], ["Ga", "2b", 0, 0.5, 0.5088]], "relaxed_in": "r²SCAN", "starting_structure": "a calculated one from the Open Quantum Materials Database", "slab": {"atoms": 15, "thickness_A": 14.0, "surface_cell": {"a": 4.18, "b": 5.67, "gamma": 68.4}}}, "ground_state": {"method": "r²SCAN", "program": "dft", "energy_above_hull_meV_per_atom": 7, "magnetic_order": "none"}, "notes_on_the_results": {"notes": ["Another cut of this face gives 0.96 J/m², as the mean of its two sides."]}, "run_times": {"this_property": ["The learned potential PET-OMat, first guess at the structure, which DFT may not use (5 atoms): 8 s on 4 vCPUs (Intel Xeon).", "The learned potential PET-OMat, screening and relaxations of candidate slabs, 3 runs (at most 112 atoms): from 30 s (1 face) to 93 s (12 faces) on 16 vCPUs, summing to 2.6 min.", "r²SCAN relaxation in a fixed cell, 5 runs (cell with vacuum): from 38 s (15 atoms, 81 k-points, 4 steps) to 92 s (40 atoms, 28 k-points, 5 steps) on 16 vCPUs (Intel Xeon), summing to 4.5 min.", "r²SCAN single point, 7 runs: from 20 s (15 atoms, 169 k-points, cell with vacuum) to 89 s (40 atoms, 60 k-points, cell with vacuum) on 16 vCPUs, summing to 6.5 min.", "r²SCAN single point, 2 runs (5 atoms): 62 s (1,800 k-points) and 2.4 min (1,950 k-points) on 4 vCPUs (Intel Xeon).", "Together these used 3.9 vCPU-hours.", "These runs were for 5 cuts of its faces together."]}}